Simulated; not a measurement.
{"formula": "Ba6Hf5S16", "space_group": "I4/mmm", "property": "relaxed structure and formation energy", "method": {"name": "r²SCAN+rVV10", "program": "dft", "known_error": "On compounds with a large volume per atom in our tests, it missed measured formation enthalpies by 0.06 eV per atom and volumes by 1.7% on average. Its competing phases and elements may have used any of our builds. Put on one zero, their energies agreed within 0.13 meV per atom in nine of ten, but about one magnetic run in fifty ended in another state."}, "notes": ["A learned potential took the relaxation's first steps, and DFT finished it. No distortion of lower symmetry was looked for, except any that an order of spins or orbitals brings, so the crystal may be unstable against one.", "The values with spin–orbit coupling rest on a further run, with no atom moved. All the others leave it out.", "The hull is built from a list of measured and predicted phases of these elements, in the same method. Most of those were relaxed by a learned potential and then loosely by DFT, which in a few left the potential's cell as it was.", "In our tests the cohesive energies of 22 transition metals missed by 0.4 eV per atom on average, and a compound carries its elements' errors in proportion.", "A label such as Ba1 counts that element's sites, in the structure's order.", "The formation energy is relative to bcc Ba, hcp Hf and orthorhombic S₈.", "Our list of phases has no other structure of this formula, so none was compared."], "caution": "Some of these results are doubtful; see the notes after them.", "structure": {"cell": {"a": 4.968, "c": 55.343}, "sites": [["Ba", "4e", 0, 0, 0.2821], ["Ba", "4e", 0, 0, 0.3672], ["Ba", "4e", 0, 0, 0.4555], ["Hf", "2a", 0, 0, 0], ["Hf", "4e", 0, 0, 0.0903], ["Hf", "4e", 0, 0, 0.1813], ["S", "4c", 0, 0.5, 0], ["S", "4e", 0, 0, 0.045], ["S", "4e", 0, 0, 0.135], ["S", "4e", 0, 0, 0.2261], ["S", "8g", 0, 0.5, 0.0897], ["S", "8g", 0, 0.5, 0.1788]], "relaxed_in": "r²SCAN+rVV10", "before_relaxation": {"source": "a calculated one from the Materials Project", "space_group": "I4/mmm", "cell": {"a": 5.005, "c": 55.77}, "sites": [["Ba", "4e", 0, 0, 0.2821], ["Ba", "4e", 0, 0, 0.3672], ["Ba", "4e", 0, 0, 0.4555], ["Hf", "2a", 0, 0, 0], ["Hf", "4e", 0, 0, 0.0904], ["Hf", "4e", 0, 0, 0.1814], ["S", "4c", 0, 0.5, 0], ["S", "4e", 0, 0, 0.0451], ["S", "4e", 0, 0, 0.135], ["S", "4e", 0, 0, 0.2259], ["S", "8g", 0, 0.5, 0.0899], ["S", "8g", 0, 0.5, 0.179]]}}, "values": {"formation_energy_eV_per_atom": -2.172, "energy_above_hull_meV_per_atom": 17, "cohesive_energy_eV_per_atom": 5.73, "band_gap_eV": 0.85, "gap_is_direct": false, "least_direct_gap_eV": 1.24, "density_g_per_cm3": 5.42, "volume_Å3_per_atom": 25.29, "magnetic_order": "none", "formation_energy_with_spin_orbit_eV_per_atom": -2.171, "band_gap_with_spin_orbit_eV": 0.83, "least_direct_gap_with_spin_orbit_eV": 1.14, "dimensions_of_bonding": 3, "is_polar": false, "nearest_neighbours_Å": {"Hf–S": 2.47, "Ba–S": 3.1}, "neighbours": {"Ba1": "9 S (1 at 3.10, 4 at 3.30 and 4 at 3.54 Å)", "Ba2 and Ba3": "12 S at 3.44 to 3.56 Å [BaS₁₂ cuboctahedron]", "Hf1, Hf2 and Hf3": "6 S at 2.47 to 2.56 Å [HfS₆ octahedron, angles 87 to 93°]", "S1, S2, S3, S5 and S6": "2 Hf at 2.47 to 2.56 Å (174 to 180° apart) and 4 Ba at 3.30 to 3.56 Å", "S4": "1 Hf at 2.48 Å and 5 Ba (1 at 3.10 and 4 at 3.54 Å)"}, "lowest_mixture_of_other_formulas": [{"formula": "BaHfS3", "space_group": "Pnma", "share_of_atoms": 0.864, "formation_energy_eV_per_atom": -2.164, "structure_is_from": "the Materials Project"}, {"formula": "Ba4HfS6", "space_group": "R-3c", "share_of_atoms": 0.136, "formation_energy_eV_per_atom": -2.35, "structure_is_by_analogy": true}], "energy_above_that_mixture_meV_per_atom": 17}, "notes_on_the_results": {"notes": ["Through its 9 S, Ba1 shares faces with 5 Ba and 4 Hf, edges with 4 Ba, and corners with 8 Ba and 1 Hf. Through their 12 S, Ba2 and Ba3 each share faces with 6 Ba and 8 Hf, and corners with 12 Ba. Through their 6 S, Hf1 and Hf2 each share faces with 8 Ba, and corners with 6 Hf (Hf–S–Hf 178 to 180°). Through its 6 S, Hf3 shares faces with 8 Ba, and corners with 1 Ba and 5 Hf (Hf–S–Hf 174 to 180°).", "The relaxed crystal is itself among the listed phases, one from the Materials Project, and the Materials Project or the COD lists a sample in its space group.", "No moments survive from a start with parallel spins.", "The band gap is indirect, from the zone-boundary point k = (0.5, 0.5, 0.5) to Γ. The least direct gap lies at Γ. Here k is in the reciprocal axes of the conventional cell.", "At its size, the gap in r²SCAN+rVV10 is typically 20 to 40% too narrow, by our tests, and can be under half the real one."]}, "run_times": {"relaxation_and_ground_state": ["r²SCAN+rVV10 single point, 3 runs (27 atoms): from 11 s (81 k-points) to 20 s (200 k-points) on 16 vCPUs (AMD EPYC), summing to 44 s.", "r²SCAN+rVV10 single point (27 atoms, 25 k-points): 16 s on 4 vCPUs (AMD EPYC).", "r²SCAN+rVV10 relaxation (27 atoms, 49 k-points, 7 steps): 22 s on 16 vCPUs (AMD EPYC).", "r²SCAN+rVV10 single point with band energies, 3 runs (27 atoms, 49 k-points): from 13 s (bands at 5 k-points) to 23 s (bands at 48 k-points) on 16 vCPUs (AMD EPYC), summing to 51 s.", "r²SCAN+rVV10+SOC single point with band energies (27 atoms, 25 k-points, bands at 10 k-points): 33 s on 16 vCPUs (AMD EPYC).", "Together these used 41 vCPU-minutes."]}}